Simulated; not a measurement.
{"formula": "Y6Mg3Zn", "space_group": "P2_1/m", "property": "Bader charges", "method": {"name": "r²SCAN, with Bader's analysis of the density", "program": "our DFT code", "known_error": "In our tests on over 100 crystals, our DFT code's and VASP's mean charges of an element differed by 0.01 e in the median, and by about 0.3 e at most, in perchlorates, where our DFT code's match a calculation with all the electrons."}, "notes": ["Sites are numbered by element in the order of the structure's list, and are given only where an element's atoms differ by 0.05 e or more.", "A Bader charge is not an oxidation state: in a salt it's usually smaller, and in an alloy it also counts how the atoms share the space.", "Our own script averages the atoms' charges, and gives any maximum of the density on a bond between two like atoms of a non-metal or metalloid to those atoms.", "Electrons between the atoms, as in an electride, count as an atom's unless the density has a maximum there."], "caution": "The crystal's structure or ground state is in some doubt; see the notes after the results.", "structure": {"cell": {"a": 9.235, "b": 5.397, "c": 11.818, "beta": 109.2}, "sites": [["Y", "2e", 0.034, 0.25, 0.4145], ["Y", "2e", 0.2713, 0.25, 0.0051], ["Y", "2e", 0.3594, 0.25, 0.3351], ["Y", "2e", 0.4064, 0.25, 0.6381], ["Y", "2e", 0.6504, 0.25, 0.1821], ["Y", "2e", 0.8289, 0.25, 0.832], ["Mg", "2e", 0.1028, 0.25, 0.7195], ["Mg", "2e", 0.7303, 0.25, 0.5261], ["Mg", "2e", 0.9721, 0.25, 0.123], ["Zn", "2e", 0.5444, 0.25, 0.9043]], "relaxed_in": "r²SCAN", "starting_structure": "a calculated one from the Alexandria database"}, "values": {"mean_charges_e": {"Y": 0.77, "Mg": -0.82, "Zn": -2.16}, "charges_of_unlike_sites_e": {"Y1": 0.76, "Y2": 1.19, "Y3": -0.02, "Y4": 0.71, "Y5": 1.13, "Y6": 0.85, "Mg1": -1.22, "Mg2": -0.41, "Mg3": -0.83}, "mean_basin_volumes_Å3": {"Y": 25.4, "Mg": 29.9, "Zn": 35.8}}, "ground_state": {"method": "r²SCAN", "program": "our DFT code", "energy_above_hull_meV_per_atom": 54, "magnetic_order": "ferromagnetic", "kind_of_order_is_decided_in_this_method": false}, "notes_on_the_results": {"notes": ["The remaining notes are on the crystal's structure and ground state.", "The magnetic order is undecided, since the lowest states are too close to rank with confidence. DFT often gives a metal weak moments that the real one lacks, so this one's may not be real."]}, "run_times": {"this_property": ["Our DFT code, r²SCAN single point with Bader charges (20 atoms, 168 k-points, spin-polarised): 2.0 min on 16 vCPUs (AMD EPYC)."]}}